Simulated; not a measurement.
{"formula": "HfTiIr4Zn2", "space_group": "P4/mmm", "property": "relaxed structure and formation energy", "method": {"name": "r²SCAN", "program": "our DFT code", "known_error": "On alloys and other crystals with few anions or none in our tests, it missed measured formation enthalpies by 0.05 eV per atom and volumes by 1.5% on average. Its competing phases and elements may have used any of our builds. Put on one zero, their energies agreed within 0.13 meV per atom in nine of ten, but about one magnetic run in fifty ended in another state."}, "notes": ["A learned potential took the relaxation's first steps, and DFT finished it. No distortion of lower symmetry was looked for, except any that an order of spins or orbitals brings, so the crystal may be unstable against one.", "The values with spin–orbit coupling rest on a further run, with no atom moved. All the others leave it out. In our tests on six compounds, our DFT code and VASP differed by 0.01 eV per atom on average in the coupling's effect on the formation energy.", "The hull is built from a list of measured and predicted phases of these elements, in the same method. Most of those were relaxed by a learned potential and then loosely by DFT, which in a few left the potential's cell as it was.", "In our tests the cohesive energies of 22 transition metals missed by 0.4 eV per atom on average, and a compound carries its elements' errors in proportion.", "The states at the Fermi level are averaged over about 0.1 eV.", "A label such as Zn1 counts that element's sites, in the structure's order.", "The formation energy is relative to hcp Hf, ω-Ti (lower in r²SCAN than its usual form), fcc Ir and hcp Zn.", "Our list of phases has no other structure of this formula, so none was compared."], "values": {"formation_energy_eV_per_atom": -0.797, "energy_above_hull_meV_per_atom": 5, "cohesive_energy_eV_per_atom": 6.11, "band_gap_eV": 0.0, "states_at_fermi_level_per_eV_per_atom": 0.08, "unenhanced_sommerfeld_coefficient_mJ_per_K2_per_mol_of_atoms": 0.19, "density_g_per_cm3": 15.87, "volume_Å3_per_atom": 14.73, "magnetic_order": "none", "formation_energy_with_spin_orbit_eV_per_atom": -0.781, "band_gap_with_spin_orbit_eV": 0.0, "states_at_fermi_level_with_spin_orbit_per_eV_per_atom": 0.09, "dimensions_of_bonding": 3, "is_polar": false, "nearest_neighbours_Å": {"Ir–Zn": 2.64, "Ti–Ir": 2.64, "Hf–Ir": 2.71}, "neighbours": {"Hf": "8 Ir at 2.71 Å and 6 Zn (4 at 3.08 and 2 at 3.10 Å)", "Ti": "8 Ir at 2.64 Å and 6 Zn (4 at 3.08 and 2 at 3.10 Å)", "Ir": "2 Ti at 2.64 Å, 4 Zn (2 at 2.64 and 2 at 2.71 Å), 2 Hf at 2.71 Å and 5 Ir (1 at 2.98 and 4 at 3.08 Å)", "Zn1": "8 Ir at 2.64 Å, 4 Ti at 3.08 Å and 2 Hf at 3.10 Å", "Zn2": "8 Ir at 2.71 Å, 4 Hf at 3.08 Å and 2 Ti at 3.10 Å"}, "lowest_mixture_of_other_formulas": [{"formula": "HfIr2Zn", "space_group": "Fm-3m", "share_of_atoms": 0.5, "formation_energy_eV_per_atom": -0.802, "structure_is_from": "the Materials Project"}, {"formula": "TiIr2Zn", "space_group": "Fm-3m", "share_of_atoms": 0.5, "formation_energy_eV_per_atom": -0.801, "structure_is_from": "the Materials Project"}], "energy_above_that_mixture_meV_per_atom": 5}, "structure": {"cell": {"a": 4.36, "c": 6.2}, "sites": [["Hf", "1a", 0, 0, 0], ["Ti", "1d", 0.5, 0.5, 0.5], ["Ir", "4i", 0, 0.5, 0.2594], ["Zn", "1b", 0, 0, 0.5], ["Zn", "1c", 0.5, 0.5, 0]], "relaxed_in": "r²SCAN", "before_relaxation": {"source": "a calculated one from the Open Quantum Materials Database", "space_group": "P4/mmm", "cell": {"a": 4.391, "c": 6.226}, "sites": [["Hf", "1a", 0, 0, 0], ["Ti", "1d", 0.5, 0.5, 0.5], ["Ir", "4i", 0, 0.5, 0.2588], ["Zn", "1b", 0, 0, 0.5], ["Zn", "1c", 0.5, 0.5, 0]]}}, "notes_on_the_results": {"notes": ["No lower state came from starting with parallel spins.", "It has no gap, as the valence and conduction bands overlap, by at least 0.44 eV.", "With spin–orbit coupling it has no gap, as the valence and conduction bands overlap by at least 0.42 eV. Without it there is none, as they overlap by at least 0.44 eV. The two overlaps come from different k-points, so a change in them needn't all be the coupling's."]}, "run_times": {"relaxation_and_ground_state": ["The learned potential PET-MAD, first guess at the structure, which DFT may not use (8 atoms): 14 s on 4 vCPUs (AMD EPYC).", "Our DFT code, r²SCAN single point, 5 runs (8 atoms): from 8 s (256 k-points, light settings) to 17 s (720 k-points) on 4 vCPUs (AMD EPYC), summing to 57 s.", "Our DFT code, r²SCAN relaxation (8 atoms, 288 k-points, 3 steps): 12 s on 4 vCPUs (AMD EPYC).", "Our DFT code, r²SCAN relaxation (8 atoms, 720 k-points, 4 steps): 10 s on 16 vCPUs (AMD EPYC).", "Our DFT code, r²SCAN single point with band energies, 3 runs (8 atoms, 392 k-points): from 10 s (bands at 37 k-points) to 21 s (bands at 186 k-points) on 4 vCPUs (AMD EPYC), summing to 43 s.", "Our DFT code, r²SCAN single point with band energies (8 atoms, 392 k-points, bands at 560 k-points): 16 s on 16 vCPUs (AMD EPYC).", "Our DFT code, r²SCAN single point with density of states (8 atoms, 245 k-points, 1,960-point k-mesh for the density of states): 12 s on 4 vCPUs (AMD EPYC).", "Our DFT code, r²SCAN+SOC single point with density of states (8 atoms, 245 k-points, 1,960-point k-mesh for the density of states): 23 s on 16 vCPUs (AMD EPYC).", "Our DFT code, r²SCAN+SOC single point with band energies (8 atoms, 245 k-points, bands at 13 k-points): 10 s on 16 vCPUs (AMD EPYC).", "Together these used 25 vCPU-minutes."]}}